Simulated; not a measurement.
{"formula": "BaSrTi2O6", "space_group": "P4/mmm", "property": "shifts of the vibrations at Γ with pressure", "method": {"name": "harmonic modes at Γ, from force constants by perturbation theory in r²SCAN, in cells with 2% less and more volume, with the shape and atoms relaxed", "program": "The DFT code, with our own scripts for the modes and their slopes", "known_error": "In our tests on 14 insulators without moments, half of 62 measured slopes, all under 10 cm⁻¹ per GPa, were met within 0.4, and nine in ten within 1.1."}, "notes": ["A Grüneisen parameter is −d ln ν/d ln V, and a slope is that times the frequency over the bulk modulus, both at zero pressure and 0 K.", "A line whose frequency is imaginary or zero is given no shift.", "In our tests, two codes' Grüneisen parameters differed by up to 0.15 for lines above 170 cm⁻¹, and mostly by up to 0.4 for those from 90 to 150, and none under 90 was compared. For a line near 90 cm⁻¹ that pressure softens fast, they were −5.9 and −4.4.", "Polar modes are taken at their transverse frequencies.", "A negative frequency is an imaginary one.", "The remaining notes are on the crystal's structure and ground state.", "The gap in r²SCAN is typically 20 to 30% too narrow, by our tests."], "caution": "Some of these results are doubtful; see the notes after them.", "structure": {"cell": {"a": 3.951, "c": 7.899}, "sites": [["Ba", "1a", 0, 0, 0], ["Sr", "1b", 0, 0, 0.5], ["Ti", "2h", 0.5, 0.5, 0.2551], ["O", "1c", 0.5, 0.5, 0], ["O", "1d", 0.5, 0.5, 0.5], ["O", "4i", 0, 0.5, 0.2583]], "relaxed_in": "r²SCAN", "starting_structure": "a calculated one from the Alexandria database"}, "values": {"highest_mode_slope_cm-1_per_GPa": null, "highest_mode_gruneisen_parameter": null, "least_gruneisen_parameter_of_modes_from_50_cm-1": null, "modes": [{"frequency_cm-1": -165, "symmetry": "A2u", "allowed_in": "infrared", "gruneisen_parameter": null, "slope_cm-1_per_GPa": null, "kinetic_energy_and_motion": "O 57%, Ti 42%; stretches Ti–O"}, {"frequency_cm-1": -163, "symmetry": "Eu", "allowed_in": "infrared", "gruneisen_parameter": null, "slope_cm-1_per_GPa": null, "kinetic_energy_and_motion": "O 58%, Ti 42%; stretches Ti–O"}, {"frequency_cm-1": -106, "symmetry": "Eg", "allowed_in": "Raman", "gruneisen_parameter": null, "slope_cm-1_per_GPa": null, "kinetic_energy_and_motion": "Ti 79%, O 21%; stretches Ti–O"}, {"frequency_cm-1": 110, "symmetry": "Eu", "allowed_in": "infrared", "gruneisen_parameter": null, "slope_cm-1_per_GPa": null, "kinetic_energy_and_motion": "Sr 64%, Ba 35%"}, {"frequency_cm-1": 163, "symmetry": "A2u", "allowed_in": "infrared", "gruneisen_parameter": null, "slope_cm-1_per_GPa": null, "kinetic_energy_and_motion": "Sr 72%, Ba 24%"}, {"frequency_cm-1": 167, "symmetry": "Eu", "allowed_in": "infrared", "gruneisen_parameter": null, "slope_cm-1_per_GPa": null, "kinetic_energy_and_motion": "Ti 33%, Ba 32%, O 21%"}, {"frequency_cm-1": 168, "symmetry": "A2u", "allowed_in": "infrared", "gruneisen_parameter": null, "slope_cm-1_per_GPa": null, "kinetic_energy_and_motion": "Ba 42%, Ti 29%, O 23%"}, {"frequency_cm-1": 191, "symmetry": "Eg", "allowed_in": "Raman", "gruneisen_parameter": null, "slope_cm-1_per_GPa": null, "kinetic_energy_and_motion": "O 81%, Ti 19%"}, {"frequency_cm-1": 273, "symmetry": "Eu", "allowed_in": "infrared", "gruneisen_parameter": null, "slope_cm-1_per_GPa": null, "kinetic_energy_and_motion": "O 100%"}, {"frequency_cm-1": 277, "symmetry": "B2u", "allowed_in": "neither Raman nor infrared", "gruneisen_parameter": null, "slope_cm-1_per_GPa": null, "kinetic_energy_and_motion": "O 100%"}, {"frequency_cm-1": 280, "symmetry": "A1g", "allowed_in": "Raman", "gruneisen_parameter": null, "slope_cm-1_per_GPa": null, "kinetic_energy_and_motion": "O 52%, Ti 48%"}, {"frequency_cm-1": 315, "symmetry": "B1g", "allowed_in": "Raman", "gruneisen_parameter": null, "slope_cm-1_per_GPa": null, "kinetic_energy_and_motion": "O 100%"}, {"frequency_cm-1": 341, "symmetry": "Eu", "allowed_in": "infrared", "gruneisen_parameter": null, "slope_cm-1_per_GPa": null, "kinetic_energy_and_motion": "O 100%"}, {"frequency_cm-1": 465, "symmetry": "Eg", "allowed_in": "Raman", "gruneisen_parameter": null, "slope_cm-1_per_GPa": null, "kinetic_energy_and_motion": "O 98%; stretches Ti–O"}, {"frequency_cm-1": 489, "symmetry": "A2u", "allowed_in": "infrared", "gruneisen_parameter": null, "slope_cm-1_per_GPa": null, "kinetic_energy_and_motion": "O 97%; stretches Ti–O"}, {"frequency_cm-1": 501, "symmetry": "Eu", "allowed_in": "infrared", "gruneisen_parameter": null, "slope_cm-1_per_GPa": null, "kinetic_energy_and_motion": "O 98%; stretches Ti–O"}, {"frequency_cm-1": 543, "symmetry": "A1g", "allowed_in": "Raman", "gruneisen_parameter": null, "slope_cm-1_per_GPa": null, "kinetic_energy_and_motion": "Ti 52%, O 48%"}, {"frequency_cm-1": 720, "symmetry": "A2u", "allowed_in": "infrared", "gruneisen_parameter": null, "slope_cm-1_per_GPa": null, "kinetic_energy_and_motion": "O 99%; stretches Ti–O"}], "bulk_modulus_GPa": 185, "percent_change_of_axes_for_1_percent_of_volume": {"a": 0.33, "c": 0.34}}, "ground_state": {"method": "r²SCAN", "program": "dft", "energy_above_hull_meV_per_atom": 5, "magnetic_order": "none"}, "notes_on_the_results": {"notes": ["An imaginary frequency means that in r²SCAN the crystal would distort along that vibration. Moving the atoms along the vibration at 165i cm⁻¹ would lower the space group to P4mm.", "No shift counts as a value, since the structure is unstable as calculated.", "Its harmonic spectrum, by frozen waves, has a mode of 165i cm⁻¹ at Γ, so the crystal may distort at 0 K, and all of this is for the undistorted structure."]}, "run_times": {"this_property": ["r²SCAN relaxation in a fixed cell, 5 runs (10 atoms, 294 k-points): from 11 s (2 steps) to 17 s (3 steps) on 4 vCPUs (AMD EPYC), summing to 67 s.", "r²SCAN DFPT Γ-point phonons with their ground state, 3 runs (10 atoms, 128 k-points): 17 s each on 16 vCPUs (AMD EPYC), summing to 51 s.", "Together these used 18 vCPU-minutes."]}}